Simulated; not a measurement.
{"formula": "Li3Y3SnS8", "space_group": "R-3m", "property": "effective masses", "method": {"name": "r²SCAN without spin–orbit coupling or phonons, as the bare bands' conductivity masses, averaged over each edge's carriers at 300 K", "program": "The DFT code and BoltzTraP2 26.3.1", "known_error": "In our tests against HSE06 with spin–orbit coupling, r²SCAN's mean masses were 8% off for the electrons of 12 semiconductors and 13% off for the holes of nine, which were mostly too light."}, "notes": ["A carrier's mass is the harmonic mean over directions.", "The distance to the next band is the least at one k-point, among the states within 0.1 eV of the edge.", "Coordinates of k are in the reciprocal axes of the conventional cell.", "The remaining notes are on the crystal's structure and ground state.", "The gap in r²SCAN is typically 20 to 30% too narrow, by our tests."], "structure": {"cell": {"a": 7.764, "c": 18.5}, "sites": [["Li", "9d", 0.5, 0, 0.5], ["Y", "9e", 0.5, 0, 0], ["Sn", "3a", 0, 0, 0], ["S", "6c", 0, 0, 0.251], ["S", "18h", 0.1568, 0.8432, 0.0809]], "relaxed_in": "r²SCAN", "starting_structure": "a calculated one from the Alexandria database"}, "values": {"electron_mass_mₑ": 0.34, "electron_masses_by_direction_mₑ": {"in the ab plane": 0.27, "along c": 0.72}, "electron_density_of_states_mass_mₑ": 0.36, "effective_density_of_conduction_states_at_300_K_per_cm3": 5.4e+18, "conduction_bottom_at": "Γ", "distance_to_the_next_conduction_band_eV": 1.58, "hole_mass_mₑ": 1.1, "hole_masses_by_direction_mₑ": {"in the ab plane": 2.3, "along c": 0.51}, "hole_density_of_states_mass_mₑ": 3.4, "effective_density_of_valence_states_at_300_K_per_cm3": 1.6e+20, "valence_top_at": "near k = (0.11, 0.11, 0)", "distance_to_the_next_valence_band_eV": 0.03}, "ground_state": {"method": "r²SCAN", "program": "dft", "energy_above_hull_meV_per_atom": 14, "magnetic_order": "none"}, "run_times": {"this_property": ["r²SCAN single point with band energies, 3 runs (15 atoms, 3×3×3 k-mesh): from 7 s (bands at 5 k-points) to 10 s (bands at 31 k-points) on 4 vCPUs (Intel Xeon), summing to 24 s.", "r²SCAN single point with band energies, 4 runs (15 atoms, 3×3×3 k-mesh): from 12 s (bands at 148 k-points) to 30 s (bands at 320 k-points) on 16 vCPUs (Intel Xeon), summing to 81 s.", "BoltzTraP2, band interpolation and Boltzmann transport (15 atoms, 6 bands, 258 irreducible k-points): 24 s on 4 vCPUs (AMD EPYC).", "Together these used 25 vCPU-minutes."]}}